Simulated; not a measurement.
{"formula": "Ba2Cu2S3", "space_group": "C2/m", "property": "Bader charges", "method": {"name": "r²SCAN+rVV10, with Bader's analysis of the density", "program": "our DFT code", "known_error": "In our tests on over 100 crystals, our DFT code's and VASP's mean charges of an element differed by 0.01 e in the median, and by about 0.3 e at most, in perchlorates, where our DFT code's match a calculation with all the electrons."}, "notes": ["Sites are numbered by element in the order of the structure's list, and are given only where an element's atoms differ by 0.05 e or more.", "A Bader charge is not an oxidation state: in a salt it's usually smaller, and in an alloy it also counts how the atoms share the space.", "Our own script averages the atoms' charges, and gives any maximum of the density on a bond between two like atoms of a non-metal or metalloid to those atoms.", "The remaining notes are on the crystal's structure and ground state.", "r²SCAN+rVV10 puts Cu's and Ag's filled d levels too high, so such a compound's gap is typically 0.6 to 1.1 eV too narrow, and can close."], "values": {"mean_charges_e": {"Ba": 1.44, "Cu": 0.37, "S": -1.21}, "charges_of_unlike_sites_e": {"S1": -1.24, "S2": -1.19}, "mean_basin_volumes_Å3": {"Ba": 26.9, "Cu": 18.5, "S": 29.0}}, "structure": {"cell": {"a": 13.72, "b": 4.12, "c": 6.376, "beta": 99.47}, "sites": [["Ba", "4i", 0.3552, 0, 0.7706], ["Cu", "4i", 0.1124, 0, 0.7707], ["S", "2a", 0, 0, 0], ["S", "4i", 0.3255, 0, 0.2758]], "relaxed_in": "r²SCAN+rVV10", "starting_structure": "a calculated one from the Alexandria database"}, "ground_state": {"method": "r²SCAN+rVV10", "program": "our DFT code", "energy_above_hull_meV_per_atom": 83, "magnetic_order": "none"}, "run_times": {"this_property": ["Our DFT code, r²SCAN+rVV10 single point with Bader charges (7 atoms, 225 k-points): 19 s on 4 vCPUs (AMD EPYC)."]}}